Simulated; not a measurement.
{"formula": "Ce6Pa4O19", "space_group": "Cm", "property": "electric field gradients and quadrupole couplings", "method": {"name": "r²SCAN", "program": "dft", "known_error": "In our tests on 74 crystals, none a known magnet or with a U, 83 quadrupole couplings lay typically 10% from the measured ones, but small ones can be far off, and in four salts with nearly degenerate d orbitals Fe's Mössbauer splittings were mostly 1.6 to 3 times too large."}, "notes": ["The gradients are for atoms at rest. Vzz is the tensor's principal value of largest size. A coupling is the size of eQVzz/h, for the isotope's tabulated quadrupole moment Q (Stone, IAEA, INDC(NDS)-0833, 2021). A site's number counts its element's sites in the structure's order.", "Spin–orbit coupling is left out, which can move the gradients at and beside Ce and Pa. In our tests it moved some heavy elements' by next to nothing, and Bi's in Bi₂Se₃ by over half.", "The gradients are those of the magnetic state, whose order, uneven filling of the orbitals or slight distortion can give a site a gradient or an asymmetry that the structure's symmetry forbids. Where it makes a site's atoms differ, the largest is given. An NQR line leaves out the hyperfine field of that order, which would split it.", "The remaining notes are on the crystal's structure and ground state.", "Few compounds of Pa have been made, so a missing competing phase is likelier than usual.", "r²SCAN leaves the 4f electron of trivalent Ce at the Fermi level, which can make an insulator a metal. A partly filled 4f shell has several states in r²SCAN, and a calculation can end in one that is up to 0.1 eV per atom above the lowest.", "Without a U, r²SCAN can turn an insulating oxide or halide with moments into a metal.", "r²SCAN can give a metal moments that are too large, or that the real one lacks, and can choose the wrong order."], "caution": "Some of these results are doubtful; see the notes after them.", "values": {"sites": {"Ce1": {"Vzz_1e21_V_per_m2": null}, "Ce2": {"Vzz_1e21_V_per_m2": null}, "Ce3": {"Vzz_1e21_V_per_m2": null}, "Ce4": {"Vzz_1e21_V_per_m2": null}, "Pa1": {"Vzz_1e21_V_per_m2": null}, "Pa2": {"Vzz_1e21_V_per_m2": null}, "O1": {"Vzz_1e21_V_per_m2": -0.31, "asymmetry": 0.69, "Vzz_axis": "at 86° to its shortest bond (to Ce)", "isotope": "17O", "quadrupole_coupling_size_MHz": 0.191, "highest_NQR_line_MHz": 0.053}, "O2": {"Vzz_1e21_V_per_m2": -1.69, "asymmetry": 0.29, "Vzz_axis": "along b", "isotope": "17O", "quadrupole_coupling_size_MHz": 1.05, "highest_NQR_line_MHz": 0.309}, "O3": {"Vzz_1e21_V_per_m2": 1.24, "asymmetry": 0.43, "Vzz_axis": "at 61° to its shortest bond (to Ce)", "isotope": "17O", "quadrupole_coupling_size_MHz": 0.767, "highest_NQR_line_MHz": 0.222}, "O4": {"Vzz_1e21_V_per_m2": -0.85, "asymmetry": 0.34, "Vzz_axis": "at 75° to its shortest bond (to Pa)", "isotope": "17O", "quadrupole_coupling_size_MHz": 0.527, "highest_NQR_line_MHz": 0.155}, "O5": {"Vzz_1e21_V_per_m2": -0.79, "asymmetry": 0.09, "Vzz_axis": "at 71° to its shortest bond (to Pa)", "isotope": "17O", "quadrupole_coupling_size_MHz": 0.487, "highest_NQR_line_MHz": 0.146}, "O6": {"Vzz_1e21_V_per_m2": -0.96, "asymmetry": 0.5, "Vzz_axis": "towards a neighbouring Ce", "isotope": "17O", "quadrupole_coupling_size_MHz": 0.596, "highest_NQR_line_MHz": 0.171}, "O7": {"Vzz_1e21_V_per_m2": -1.1, "asymmetry": 0.57, "Vzz_axis": "towards a neighbouring Ce", "isotope": "17O", "quadrupole_coupling_size_MHz": 0.678, "highest_NQR_line_MHz": 0.193}, "O8": {"Vzz_1e21_V_per_m2": -0.9, "asymmetry": 0.96, "Vzz_axis": "towards a neighbouring Ce", "isotope": "17O", "quadrupole_coupling_size_MHz": 0.559, "highest_NQR_line_MHz": 0.149}, "O9": {"Vzz_1e21_V_per_m2": 1.23, "asymmetry": 0.99, "isotope": "17O", "quadrupole_coupling_size_MHz": 0.762, "highest_NQR_line_MHz": 0.202}, "O10": {"Vzz_1e21_V_per_m2": 0.64, "asymmetry": 0.91, "Vzz_axis": "at 21° to its shortest bond (to Pa)", "isotope": "17O", "quadrupole_coupling_size_MHz": 0.397, "highest_NQR_line_MHz": 0.107}, "O11": {"Vzz_1e21_V_per_m2": 1.26, "asymmetry": 0.99, "isotope": "17O", "quadrupole_coupling_size_MHz": 0.777, "highest_NQR_line_MHz": 0.206}}}, "structure": {"cell": {"a": 6.768, "b": 19.317, "c": 6.756, "beta": 108.64}, "sites": [["Ce", "2a", 0, 0, 0], ["Ce", "2a", 0.4711, 0, 0.4718], ["Ce", "4b", 0.4711, 0.1079, 0.0002], ["Ce", "4b", 0.4736, 0.4015, 0.4965], ["Pa", "4b", 0.471, 0.3021, 0.9968], ["Pa", "4b", 0.4743, 0.1995, 0.4991], ["O", "2a", 0.102, 0, 0.3702], ["O", "2a", 0.3717, 0, 0.0985], ["O", "2a", 0.8347, 0, 0.6359], ["O", "4b", 0.0936, 0.3893, 0.3721], ["O", "4b", 0.0992, 0.1107, 0.8769], ["O", "4b", 0.1018, 0.2915, 0.8677], ["O", "4b", 0.104, 0.2021, 0.3678], ["O", "4b", 0.3387, 0.2943, 0.6268], ["O", "4b", 0.3437, 0.3959, 0.1003], ["O", "4b", 0.3459, 0.2073, 0.1302], ["O", "4b", 0.3704, 0.105, 0.6269]], "relaxed_in": "r²SCAN", "starting_structure": "a guess, made by putting other elements into another crystal's structure, and relaxing or resizing it with learned potentials"}, "ground_state": {"method": "r²SCAN", "program": "dft", "energy_above_hull_meV_per_atom": 32, "magnetic_order": "ferromagnetic", "kind_of_order_is_decided_in_this_method": false}, "notes_on_the_results": {"notes": ["In 10²¹ V/m², Vzz comes out as +12.8 (asymmetry 0.72) at Ce1, +13.3 (asymmetry 0.73) at Ce2, +13.7 (asymmetry 0.16) at Ce3, +4.1 (asymmetry 0.79) at Ce4, +21.2 (asymmetry 0.49) at Pa1 and −12.5 (asymmetry 0.76) at Pa2. That isn't given as a value, since the f shell may be partly filled, and this calculation can't be relied on for which of its orbitals are filled.", "Where the asymmetry is near 1, Vzz's sign and axis say little.", "The remaining notes are on the crystal's structure and ground state.", "The magnetic order is undecided, since the lowest states are too close to rank with confidence.", "Spin–orbit coupling takes the ground state's density of states at the Fermi level from 0.55 to 0.70 per eV per atom. So large a change may come from a sharp peak, and is then unreliable."]}, "run_times": {"this_property": ["r²SCAN single point with electric field gradients, with its SCF unconverged, 4 runs (29 atoms, spin-polarised): from 7.3 min (144 k-points) to 18 min (240 k-points) on 16 vCPUs (AMD EPYC), summing to 49 min.", "r²SCAN single point with electric field gradients, 2 runs (29 atoms, 240 k-points, spin-polarised): 20 to 25 min each on 32 vCPUs.", "r²SCAN single point with electric field gradients (29 atoms, 144 k-points, spin-polarised): 13 min on 16 vCPUs (AMD EPYC).", "r²SCAN single point, with its SCF unconverged (29 atoms, 256 k-points, spin-polarised): 11 min on 16 vCPUs (AMD EPYC).", "r²SCAN single point (29 atoms, 256 k-points, spin-polarised): 73 min on 32 vCPUs (Intel Xeon).", "Together these used 82 vCPU-hours."]}}